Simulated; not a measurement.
{"formula": "SnNb2O6", "space_group": "C2/c", "property": "point defect", "of": {"defect": "Sb on Sn's site"}, "method": {"name": "HSE06 supercell at one k-point, with the atoms held where r²SCAN left them after a search in PBEsol, and corrected for its size", "program": "VASP 6.6.1, with our DFT code for the band gap and the permittivities, and pydefect 0.10.1 for the correction", "known_error": "Twenty donors' levels were 0.13 eV from measured ones on average, but the eight deeper than 0.1 eV were 0.3 off and the worst 1.2."}, "notes": ["Charges from +1 to −1 were calculated, in a supercell of 72 atoms whose images lie 10.4 Å apart. There, at one mean-value k-point, away from Γ, VASP relaxed seven defect structures with PBEsol, and then, with r²SCAN, the best at each charge that the defect held. A relaxation stops, often at its first step in the second functional, once it is predicted to gain under 4 meV more in the first or 8 meV in the second, and that gain is counted. One that runs out of steps may have up to 50 meV left. The size correction (after Kumagai and Oba) uses a static permittivity of 20 to over 200 by axis.", "Only the nearest neighbours are listed, so longer bonds may be left out.", "In such a compound of Nb, HSE06's gap may be too wide as well as too narrow, and the levels' depths err with it.", "The remaining notes are on the crystal's structure and ground state.", "The gap in r²SCAN is typically 20 to 30% too narrow, by our tests."], "caution": "Some of these results are doubtful; see the notes after them.", "values": {"host_band_gap_eV": 2.5, "stable_charges": null, "transition_levels": [{"charges": "+1/0", "above_valence_band_eV": null, "below_conduction_band_eV": null}]}, "structure": {"cell": {"a": 17.168, "b": 4.892, "c": 5.586, "beta": 91.4}, "sites": [["Sn", "4e", 0, 0.2273, 0.25], ["Nb", "8f", 0.1699, 0.2407, 0.6749], ["O", "8f", 0.0729, 0.0804, 0.5931], ["O", "8f", 0.1435, 0.4605, 0.9267], ["O", "8f", 0.2192, 0.0607, 0.3508]], "relaxed_in": "r²SCAN", "starting_structure": "a measured one from the Crystallography Open Database"}, "ground_state": {"method": "r²SCAN", "program": "our DFT code", "energy_above_hull_meV_per_atom": 0, "magnetic_order": "none"}, "notes_on_the_results": {"notes": ["VASP then ran HSE06 on two of the defect's structures and on the perfect cell, with the atoms held. Those are the states that were stable in r²SCAN or might become so, and the hybrid hasn't tested any other charge. The valence-band top is the perfect cell's highest level, moved by r²SCAN's step from its k-point to the true top, and the gap of 2.5 eV is HSE06's by our DFT code. These values leave out spin–orbit coupling, which hardly changes the ground state's gap.", "The study in r²SCAN has these doubts. An electron traps itself beside it by 0.29 eV, and in the perfect crystal by perhaps 0.18 eV, so the defect hardly binds it, and the energy and levels at a charge of 0 aren't counted. The hybrid ran only on its structures, so a level beside a charge of 0 isn't settled here either.", "As the Fermi level rises through the gap, the defect's charge seems to go from +1 to 0. (+1/0) isn't settled, and came out 2.13 eV above the valence-band top and 0.37 eV below the conduction-band bottom. No negative state was found to be stable in the gap (but no starting structure put a second electron into the first one's distortion).", "Counting from the valence-band top, the study from r²SCAN's energies, in the same gap, has (+1/0) at 2.22 eV. That study's energy at a charge of 0 isn't plain r²SCAN's, whose self-interaction tends to spread a carrier. The trapped electron's energy is taken from its orbital, as calculated in the same structure without that carrier. Not all of that study's levels are settled.", "At a charge of +1, it has 4 O at 2.00 to 2.24 Å, where Sn had 4 O at 2.16 to 2.37 Å. At a charge of 0, with one unpaired electron and 60% of the atoms' spin on one Nb, it has 4 O at 1.98 to 2.23 Å, where Sn had 4 O at 2.16 to 2.37 Å."]}, "run_times": {"this_property": ["Our DFT code, r²SCAN single point (18 atoms, 36 k-points): 10 s on 4 vCPUs (Intel Xeon Platinum 8488C).", "Our DFT code, HSE06 single point with band energies (18 atoms, 36 k-points, bands at 3 k-points): 58 s on 16 vCPUs (AMD EPYC).", "Our DFT code, r²SCAN single point with band energies (18 atoms, 100 k-points, bands at 4 k-points): 18 s on 4 vCPUs (AMD EPYC 9R45).", "Our DFT code, r²SCAN DFPT Γ-point phonons, permittivity and Born charges with their ground state (18 atoms, 72 k-points, 72-point k-mesh for the density and further k-points of its own for the field's response): 53 s on 16 vCPUs (Intel Xeon).", "Our DFT code, r²SCAN DFPT Γ-point phonons with their ground state (18 atoms, 270 k-points): 3.0 min on 16 vCPUs (Intel Xeon).", "pydefect, finite-size charge corrections, 14 runs: 2 to 4 s each on 4 vCPUs, summing to 36 s.", "Its runs, timed or not, include those on the perfect crystal, and the semilocal search for the defect's structures."]}}